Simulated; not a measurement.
{"formula": "K3Li2RuF9", "space_group": "P-3m1", "property": "band gap", "method": {"name": "HSE06, without phonons or spin–orbit coupling", "program": "dft", "known_error": "In our one test on a magnet of a 4d or 5d metal HSE06's gap was about 2 eV wider than the measured one, and in 44 magnetic insulators of 3d metals it missed by 0.7 eV on average."}, "notes": ["The least direct gap is taken within one spin.", "The remaining notes are on the crystal's structure and ground state.", "r²SCAN can choose the wrong magnetic order, or give one to a crystal that really has none."], "caution": "The crystal's structure or ground state is in some doubt; see the notes after the results.", "values": {"band_gap_eV": 2.44, "gap_type": "indirect, but nearly direct", "valence_top_at": "K", "conduction_bottom_at": "Γ", "least_direct_gap_eV": 2.47, "least_direct_gap_at": "L"}, "structure": {"cell": {"a": 5.717, "c": 7.113}, "sites": [["K", "1a", 0, 0, 0], ["K", "2d", "1/3", "2/3", 0.2967], ["Li", "2d", "1/3", "2/3", 0.8848], ["Ru", "1b", 0, 0, 0.5], ["F", "3e", 0.5, 0, 0], ["F", "6i", 0.1615, 0.8385, 0.6506]], "relaxed_in": "r²SCAN", "starting_structure": "a calculated one from the Alexandria database"}, "ground_state": {"method": "r²SCAN", "program": "dft", "energy_above_hull_meV_per_atom": 22, "band_gap_eV": 0.63, "magnetic_order": "ferromagnetic", "kind_of_order_is_decided_in_this_method": false}, "notes_on_the_results": {"notes": ["Both edges belong to the minority spin.", "The remaining notes are on the crystal's structure and ground state.", "The magnetic order is undecided, since the lowest states are too close to rank with confidence.", "The ground state leaves out spin–orbit coupling, which is strong on Ru, and can change or remove the moments, and with them the order and any gap."]}, "run_times": {"this_property": ["HSE06 single point with band energies (15 atoms, 36 k-points, bands at 3 k-points, spin-polarised): 42 s on 16 vCPUs (Intel Xeon)."]}}